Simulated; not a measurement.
{"formula": "Pd6Cu3In", "space_group": "P2_1/m", "property": "plasma frequency and Fermi velocity", "method": {"name": "r²SCAN", "program": "The DFT code and BoltzTraP2 26.3.1", "known_error": "In our tests on 28 metals, its plasma frequencies missed the measured ones by 13% in the median and were mostly too high, most of all in the magnets Fe and FeSn, at 1.7 and 2.6 times the measured."}, "notes": ["BoltzTraP2 interpolated the bands from 11506 irreducible k-points. The sums over the Fermi surface are at 300 K, without spin–orbit coupling. The plasma frequency is Drude's, unscreened. All electrons are taken to have one mean free path λ, which isn't calculated. Correlations that make electrons heavier are left out."], "structure": {"cell": {"a": 7.612, "b": 4.266, "c": 9.121, "beta": 103.45}, "sites": [["Pd", "2e", 0.0406, 0.25, 0.3969], ["Pd", "2e", 0.2393, 0.25, 0.9791], ["Pd", "2e", 0.3436, 0.25, 0.2907], ["Pd", "2e", 0.4373, 0.25, 0.5876], ["Pd", "2e", 0.6707, 0.25, 0.2091], ["Pd", "2e", 0.8769, 0.25, 0.8032], ["Cu", "2e", 0.1479, 0.25, 0.684], ["Cu", "2e", 0.7541, 0.25, 0.5104], ["Cu", "2e", 0.9582, 0.25, 0.0985], ["In", "2e", 0.5614, 0.25, 0.886]], "relaxed_in": "r²SCAN", "starting_structure": "a calculated one from the Alexandria database"}, "values": {"plasma_frequency_eV": 4.15, "rms_fermi_velocity_1e5_m_per_s": 5.95, "resistivity_times_mean_free_path_1e-16_ohm_m2": 18.2, "lowest_plasma_frequency_eV": 3.47, "highest_plasma_frequency_eV": 4.53, "resistivity_times_mean_free_path_along_best_axis_1e-16_ohm_m2": 15.7, "resistivity_times_mean_free_path_along_worst_axis_1e-16_ohm_m2": 23.5}, "ground_state": {"method": "r²SCAN", "program": "dft", "energy_above_hull_meV_per_atom": 38, "magnetic_order": "none"}, "notes_on_the_results": {"notes": ["The plasma frequency is 4.53 eV at 8° from the normal to the ab plane, 4.36 along b and 3.47 at 8° from a, with a root mean square of 4.15. On their own k-mesh, these sums have 0.27 states per eV and atom at the Fermi level.", "The resistivity times λ is 15.7 × 10⁻¹⁶ Ω m² at 7° from the normal to the ab plane, 17.2 along b and 23.5 at 7° from a, with a harmonic mean of 18.2."]}, "run_times": {"this_property": ["r²SCAN single point with band energies, 47 runs (20 atoms, 160 k-points): from 28 s (bands at 80 k-points) to 4.6 min (bands at 461 k-points) on 16 vCPUs, summing to 87 min.", "BoltzTraP2, band interpolation and Boltzmann transport, 4 runs (20 atoms, 10 bands): from 8 s (80 irreducible k-points) to 20 s (1,496 irreducible k-points) on 4 vCPUs (AMD EPYC), summing to 47 s.", "BoltzTraP2, band interpolation and Boltzmann transport, 2 runs (20 atoms, 10 bands): 45 s (4,192 irreducible k-points) and 7.1 min (11,506 irreducible k-points) on 32 vCPUs.", "Together these used 27 vCPU-hours."]}}